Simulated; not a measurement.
{"material": "PtAl₂ on CdSe(0001)", "family": "metallic compounds on III–V and II–VI semiconductors", "design": {"semiconductor": "CdSe", "face": "(0001)", "contact": "PtAl2"}, "name": "PtAl₂ on CdSe(0001)", "semiconductor": "CdSe", "semiconductor_face": "(0001)", "contact": "PtAl2", "contact_structure": "relaxed from COD 9009032", "contact_space_group": "Fm-3m", "spin": "none, so any magnetic order is left out", "terminating_element": null, "segregated_element": null, "method": "Periodic cells of alternating semiconductor and contact, each with two interfaces and its own orientation of the contact, which takes the strain. The learned potential PET-MAD chose each cell's endings and arrangement. Our DFT code then relaxed all but the semiconductor's middle in r²SCAN (PAW, 480 eV). A barrier joins r²SCAN's Fermi level to the bulk's HSE06 band edges through the electrostatic potential in that middle, with spin–orbit coupling in the valence edge. It is the named face's, and the interface energy is the mean of that face's and the opposite one's. The interface energy is against the bulk semiconductor and the strained contact, whose strain energy is the learned potential's, at the chemical potentials given, and against the pure element for any added atoms. A relaxation has settled once its forces are under 0.12 eV/Å and the next step promises under 0.03 eV, or once they are under 0.35 eV/Å and two steps have gained under 0.03 eV.", "check_against_measurements": {"summary": "This method failed its comparison with measurements on such contacts. Against 47 published barriers of cleanly laid contacts on III–V crystals, nearly all pure metals and two on an antimony-covered face, it was 0.30 eV off (root mean square), and 0.19 eV too low on average. The difference between two contacts on one crystal was 0.22 eV off, which is worse than the 0.17 eV of predicting none, though the difference between two semiconductors under one metal did beat that. These compounds, the ordered alloys and interface energies are unchecked. So these values are this method's, and aren't known to be a real contact's.", "properties": {}}, "notes": ["with one cell, the barrier is that of the arrangement found, and another search could give a different one", "on this polar face the barrier is rough, as the potential's slope in the semiconductor's middle is followed in a straight line to the face", "every interface is clean and at 0 K; the search lets the outer 3 to 4 Å of each crystal mix, which for a reactive metal can take up most or all of the contact, as that may be only 11 Å thick", "the search is short and can miss the lowest arrangement, and the barriers have no image lowering or band bending", "the k-mesh is shifted to leave out the zone's centre, so states at a band's very edge aren't sampled; a negative barrier means that the Fermi level lies in the band, and its size is rough", "VASP supplied the band edges' small steps from the k-mesh to the true extrema, and the spin–orbit shift", "the search could add or remove outer atoms, so the element that meets the contact needn't be the one that usually ends this face", "the comparison with measurements above has no II–VI crystal; in a separate one, electron barriers on ZnS, ZnTe and CdTe were nearly 0.4 eV too low"], "caution": "Some of these results are doubtful; see the notes after them.", "electron_barrier_eV": 0.21, "hole_barrier_eV": 1.21, "hse06_band_gap_eV": 1.41, "interface_energy_J_per_m2": 0.26, "values_are": "means over the cells", "cells_without_a_result": 0, "barrier_standard_error_eV": 0.14, "barrier_standard_error_is": "from the 0.14 eV by which such a contact's cells usually scatter", "chemical_potentials_against_the_elements_eV": {"Cd": -0.76, "Se": -0.76, "Pt": -1.45, "Al": -0.73}, "cells": [{"contact_face": "(111)", "contact_strains_percent": [4.1, 4.1], "area_angstrom2": 49.1, "formula": "Al26Cd21Pt12Se25", "electron_barrier_eV": 0.21, "hole_barrier_eV": 1.21, "interface_energy_J_per_m2": 0.26, "rough_electron_barrier_at_the_opposite_face_eV": -0.37, "k_mesh": [4, 4, 1], "largest_force_eV_per_angstrom": 0.042, "relaxation_settled": true, "thickest_mixed_layer_angstrom": 0.1, "contact_atoms": 38, "contact_atoms_over_3.6_angstrom_from_the_semiconductors": 29, "structure_from_the_learned_potential": {"lattice_angstrom": [[0.0, 7.528, 0.0], [-6.519, -3.764, 0.0], [0.675, 0.272, 40.973]], "species": ["Al", "Al", "Al", "Al", "Al", "Al", "Pt", "Pt", "Pt", "Al", "Al", "Al", "Se", "Se", "Se", "Cd", "Cd", "Cd", "Se", "Se", "Se", "Cd", "Cd", "Cd", "Se", "Se", "Se", "Cd", "Cd", "Cd", "Se", "Se", "Se", "Cd", "Cd", "Cd", "Se", "Se", "Se", "Cd", "Cd", "Cd", "Se", "Se", "Se", "Cd", "Cd", "Cd", "Se", "Se", "Se", "Cd", "Cd", "Cd", "Se", "Se", "Se", "Al", "Se", "Al", "Al", "Al", "Al", "Pt", "Pt", "Pt", "Al", "Al", "Al", "Al", "Al", "Al", "Pt", "Pt", "Pt", "Al", "Al", "Al", "Al", "Al", "Al", "Pt", "Pt", "Pt"], "cartesian_positions_angstrom": [[-4.348, 5.038, -18.46], [-2.176, 1.275, -18.46], [-0.002, 5.04, -18.46], [-2.169, 3.775, -16.627], [-4.342, 0.011, -16.626], [0.004, 7.539, -16.626], [-4.344, 5.028, -15.992], [-2.171, 1.264, -15.992], [0.002, 5.028, -15.992], [-4.342, 2.517, -15.331], [0.004, 2.518, -15.331], [-2.169, 6.281, -15.331], [-4.346, 2.519, -12.852], [-2.173, -1.244, -12.851], [-0.0, 2.519, -12.852], [-4.346, 0.01, -11.933], [-2.173, 3.774, -11.932], [0.0, 0.01, -11.933], [-4.346, 0.004, -9.298], [-2.173, 3.768, -9.298], [0.0, 0.004, -9.298], [-6.518, -1.25, -8.394], [-2.172, 6.278, -8.394], [-4.345, 2.514, -8.394], [-6.519, -1.255, -5.757], [-2.173, 6.273, -5.757], [-4.346, 2.509, -5.757], [-4.346, 0.0, -4.877], [0.0, 0.0, -4.877], [-2.173, 3.764, -4.877], [-4.346, 0.0, -2.212], [0.0, 0.0, -2.212], [-2.173, 3.764, -2.212], [-6.519, -1.255, -1.332], [-2.173, 6.273, -1.332], [-4.346, 2.509, -1.332], [-6.519, -1.255, 1.332], [-2.173, 6.273, 1.332], [-4.346, 2.509, 1.332], [-4.346, 0.0, 2.212], [0.0, 0.0, 2.212], [-2.173, 3.764, 2.212], [-4.346, 0.0, 4.877], [0.0, 0.0, 4.877], [-2.173, 3.764, 4.877], [-6.519, -1.255, 5.757], [-2.173, 6.273, 5.757], [-4.346, 2.509, 5.757], [-6.436, -1.243, 8.471], [-2.241, 6.251, 8.383], [-4.319, 2.489, 8.441], [-2.139, 3.754, 9.208], [-6.512, 3.737, 9.187], [-4.298, -0.01, 9.518], [-1.075, -0.4, 11.594], [-4.057, 1.092, 11.953], [-1.367, 3.73, 11.963], [-6.22, 1.703, 12.698], [-4.734, -2.54, 12.794], [-0.639, 1.609, 12.838], [-3.726, 0.355, 14.338], [-1.589, 4.039, 14.533], [-5.821, 4.023, 14.788], [-5.928, 1.557, 15.173], [-3.686, 5.391, 15.148], [-1.51, 1.541, 15.188], [-1.606, 6.582, 15.927], [-5.871, -0.896, 15.965], [-3.671, 2.747, 15.971], [-1.506, 1.556, 17.747], [-3.674, 5.318, 17.654], [-5.846, 1.554, 17.738], [-3.675, 2.812, 18.503], [-5.848, -0.96, 18.503], [-1.499, 6.57, 18.486], [-5.838, 4.064, 19.24], [-1.508, 4.067, 19.24], [-3.676, 0.296, 19.241], [-3.672, 2.8, 21.035], [-5.847, -0.96, 21.036], [-1.5, 6.567, 21.026], [-5.847, 4.056, 21.791], [-1.501, 4.057, 21.791], [-3.673, 0.288, 21.792]]}, "structure_relaxed_in_r2scan": {"lattice_angstrom": [[0.0, 7.528, 0.0], [-6.519, -3.764, 0.0], [0.634, 0.3, 40.902]], "species": ["Al", "Al", "Al", "Al", "Al", "Al", "Pt", "Pt", "Pt", "Al", "Al", "Al", "Se", "Se", "Se", "Cd", "Cd", "Cd", "Se", "Se", "Se", "Cd", "Cd", "Cd", "Se", "Se", "Se", "Cd", "Cd", "Cd", "Se", "Se", "Se", "Cd", "Cd", "Cd", "Se", "Se", "Se", "Cd", "Cd", "Cd", "Se", "Se", "Se", "Cd", "Cd", "Cd", "Se", "Se", "Se", "Cd", "Cd", "Cd", "Se", "Se", "Se", "Al", "Se", "Al", "Al", "Al", "Al", "Pt", "Pt", "Pt", "Al", "Al", "Al", "Al", "Al", "Al", "Pt", "Pt", "Pt", "Al", "Al", "Al", "Al", "Al", "Al", "Pt", "Pt", "Pt"], "cartesian_positions_angstrom": [[-4.331, 5.021, -18.43], [-2.161, 1.248, -18.443], [0.016, 5.022, -18.439], [-2.174, 3.783, -16.604], [-4.345, 0.013, -16.606], [0.003, 7.539, -16.607], [-4.346, 5.033, -15.948], [-2.17, 1.271, -15.97], [0.002, 5.032, -15.962], [-4.332, 2.514, -15.346], [0.004, 2.52, -15.348], [-2.16, 6.286, -15.349], [-4.352, 2.524, -12.85], [-2.182, -1.244, -12.852], [-0.004, 2.519, -12.853], [-4.351, 0.013, -11.963], [-2.176, 3.774, -11.963], [-0.007, 0.009, -11.964], [-4.346, 0.005, -9.3], [-2.173, 3.769, -9.3], [-0.001, 0.005, -9.301], [-6.52, -1.249, -8.415], [-2.174, 6.279, -8.415], [-4.347, 2.515, -8.415], [-6.519, -1.255, -5.757], [-2.173, 6.273, -5.757], [-4.346, 2.509, -5.757], [-4.346, 0.0, -4.877], [0.0, 0.0, -4.877], [-2.173, 3.764, -4.877], [-4.346, 0.0, -2.212], [0.0, 0.0, -2.212], [-2.173, 3.764, -2.212], [-6.519, -1.255, -1.332], [-2.173, 6.273, -1.332], [-4.346, 2.509, -1.332], [-6.519, -1.255, 1.332], [-2.173, 6.273, 1.332], [-4.346, 2.509, 1.332], [-4.346, 0.0, 2.212], [0.0, 0.0, 2.212], [-2.173, 3.764, 2.212], [-4.346, 0.0, 4.877], [0.0, 0.0, 4.877], [-2.173, 3.764, 4.877], [-6.519, -1.255, 5.757], [-2.173, 6.273, 5.757], [-4.346, 2.509, 5.757], [-6.434, -1.252, 8.45], [-2.233, 6.246, 8.371], [-4.31, 2.485, 8.424], [-2.133, 3.751, 9.249], [-6.498, 3.728, 9.213], [-4.293, -0.017, 9.521], [-1.056, -0.39, 11.603], [-4.052, 1.089, 11.938], [-1.327, 3.736, 11.938], [-6.191, 1.709, 12.712], [-4.712, -2.54, 12.788], [-0.594, 1.624, 12.841], [-3.738, 0.369, 14.344], [-1.587, 4.051, 14.525], [-5.823, 4.019, 14.796], [-5.935, 1.558, 15.187], [-3.687, 5.392, 15.175], [-1.501, 1.546, 15.189], [-1.6, 6.586, 15.927], [-5.87, -0.888, 15.953], [-3.666, 2.73, 15.96], [-1.528, 1.544, 17.763], [-3.668, 5.309, 17.678], [-5.851, 1.554, 17.758], [-3.69, 2.812, 18.488], [-5.858, -0.963, 18.482], [-1.499, 6.562, 18.48], [-5.859, 4.071, 19.22], [-1.525, 4.063, 19.211], [-3.694, 0.294, 19.224], [-3.677, 2.8, 21.021], [-5.851, -0.961, 21.021], [-1.507, 6.568, 21.009], [-5.856, 4.064, 21.762], [-1.519, 4.061, 21.762], [-3.687, 0.289, 21.76]]}}], "notes_on_the_results": {"notes": ["in cell 1 the two interfaces together are rich in the semiconductor's anions, as the search could choose among a face's endings and add atoms; a real contact with fewer to draw on could have another barrier", "the chemical potentials given are in the middle of the range that the two crystals allow; the search could add or remove atoms at those, as if from a reservoir, and the interface energy includes what that gained; had the two crystals been their only source, with pure elements left over, the same cells would give about 1.0 J/m², or less if those elements reacted in turn", "the calculated gap is 0.2 to 0.4 eV narrower than the measured one"]}, "run_times": ["structure search with the learned potential PET-MAD (84 atoms): 468 s on 16 vCPUs (Intel Xeon).", "r²SCAN relaxation in our DFT code (84 atoms): 51 s on 16 vCPUs (AMD EPYC).", "r²SCAN single point in our DFT code (84 atoms): 200 s on 16 vCPUs (AMD EPYC)."]}